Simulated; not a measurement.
{"formula": "Mn(SeO3)2", "space_group": "P2_1/c", "property": "electronic permittivity and Born charges", "method": {"name": "HSE06 perturbation theory, with the ions held, on the structure from r²SCAN+U (U = 1.7 eV on Mn), in its magnetic order", "program": "dft", "known_error": "In our tests of HSE06 on 15 magnetic insulators, beside four in which it gave no value or didn't finish, the electronic permittivity was typically 6% from the measured one, and no crystal's mean error was much over 10%, except in two compounds of Eu, whose values were 20 and 51% too high."}, "notes": ["The indices and the reflectance, at normal incidence, hold well below the gap and above the vibrations, and the polarisability is by Clausius and Mossotti's relation. A single permittivity is a mean over directions, and the single index and the reflectance follow from the mean electronic permittivity. The principal indices are listed lowest first, and the birefringence is their spread.", "Tensors have x along a and y in the plane of a and b, and a Born tensor is that of the atom at its site's listed position, with a row for each direction of the field. An element's sites are numbered in the structure's order.", "The structure's stability wasn't tested in HSE06.", "The remaining notes are on the crystal's structure and ground state.", "In our tests on oxides, the gap in r²SCAN with a U missed measured ones by 0.5 eV on average, and was about as often too wide as too narrow.", "r²SCAN+U can choose the wrong magnetic order, or give one to a crystal that really has none."], "structure": {"cell": {"a": 5.074, "b": 6.812, "c": 8.817, "beta": 124.28}, "sites": [["Mn", "2a", 0, 0, 0], ["Se", "4e", 0.3126, 0.1733, 0.7989], ["O", "4e", 0.1946, 0.0863, 0.2451], ["O", "4e", 0.2866, 0.7172, 0.5862], ["O", "4e", 0.2922, 0.1603, 0.9881]], "relaxed_in": "r²SCAN+U (U = 1.7 eV on Mn)", "starting_structure": "a calculated one from the Materials Project"}, "values": {"electronic_permittivity": 4.31, "refractive_index": 2.08, "principal_refractive_indices": [1.985, 2.034, 2.206], "birefringence": 0.221, "reflectance_below_the_gap": 0.123, "electronic_polarisability_Å3_per_formula_unit": 15.8, "electronic_permittivity_tensor": [[4.86, 0, 0.05], [0, 3.94, 0], [0.05, 0, 4.14]], "born_charges_e": [{"site": "Mn", "mean": 4.75, "tensor": [[5.58, -0.56, 0.88], [-0.03, 4.07, 1.78], [-0.57, -0.71, 4.6]]}, {"site": "Se", "mean": 3.55, "tensor": [[4.35, 0.42, -0.54], [-0.49, 3.04, -1.65], [0.47, -1.82, 3.25]]}, {"site": "O1", "mean": -2.0, "tensor": [[-0.98, -0.15, 0], [-0.32, -2.67, -1.43], [-0.14, -2.12, -2.33]]}, {"site": "O2", "mean": -1.92, "tensor": [[-3.05, -0.54, -1.49], [-1.04, -1.24, -0.67], [-1.04, -0.47, -1.46]]}, {"site": "O3", "mean": -2.01, "tensor": [[-3.11, -0.75, 1.59], [-0.93, -1.16, 0.73], [0.99, 0.39, -1.76]]}]}, "ground_state": {"method": "r²SCAN+U", "program": "dft", "energy_above_hull_meV_per_atom": 0, "magnetic_order": "ferromagnetic"}, "run_times": {"this_property": ["HSE06 single point (18 atoms, 24 k-points, spin-polarised): 79 s on 16 vCPUs (Intel Xeon).", "HSE06 DFPT permittivity and Born charges with their ground state (18 atoms, 24 k-points, spin-polarised): 14 min on 32 vCPUs (AMD EPYC).", "Together these used 7.6 vCPU-hours."]}}